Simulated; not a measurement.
{"formula": "Rb2Sc2ZrTe6", "space_group": "C2/m", "property": "spin–orbit splittings at the band edges", "method": {"name": "r²SCAN with spin–orbit coupling", "program": "dft", "known_error": "In our tests on 11 semiconductors with no atom heavier than tellurium, r²SCAN's split-off energies were typically 5% under the measured ones (in Carrier and Wei, arXiv:cond-mat/0403409), while its gaps are usually too narrow, and its spin splittings have had only one test against measurement (Sakano et al., arXiv:1205.3005)."}, "notes": ["The bands, and so the gap, were made self-consistent with spin–orbit coupling, with no atom moved.", "The crystal has an inversion, which with time reversal keeps every level twofold, so no band's spins are split.", "Coordinates of k are in the reciprocal axes of the conventional cell.", "The remaining notes are on the crystal's structure and ground state.", "Without spin–orbit coupling, a narrow gap in r²SCAN+rVV10 of a compound of Sb, Te, Hg or Tl can be too wide as well as too narrow.", "With spin–orbit coupling a gap in r²SCAN+rVV10 is usually too narrow, so it needn't be nearer the real one than the gap without."], "caution": "Some of these results are doubtful; see the notes after them.", "values": {"r²SCAN_gap_without_the_coupling_eV": 0.68, "r²SCAN_gap_with_the_coupling_eV": 0.37, "valence_top_at": "Γ", "conduction_bottom_at": "zone-boundary point k = (0, 1, 0)", "valence_spin_splitting_meV": 0, "valence_spin_splitting_coefficient_α_eV_Å": 0, "conduction_spin_splitting_meV": 0, "conduction_spin_splitting_coefficient_α_eV_Å": 0}, "structure": {"cell": {"a": 7.237, "b": 12.542, "c": 8.975, "beta": 105.73}, "sites": [["Rb", "4g", 0, 0.1665, 0], ["Sc", "4h", 0, 0.3319, 0.5], ["Zr", "2c", 0, 0, 0.5], ["Te", "4i", 0.2705, 0, 0.3084], ["Te", "8j", 0.2326, 0.1642, 0.6929]], "relaxed_in": "r²SCAN+rVV10", "starting_structure": "a calculated one from the Alexandria database"}, "ground_state": {"method": "r²SCAN+rVV10", "program": "dft", "energy_above_hull_meV_per_atom": 1, "magnetic_order": "none"}, "notes_on_the_results": {"notes": ["Without the coupling, the valence edge at Γ has three levels within 931 meV. With it, the second pair of levels there lies 433 meV lower than the first, and the third 1.46 eV lower. The closest fit to one threefold level has a split-off energy of 905 meV. That doesn't count as a value, since levels so far apart may be unrelated, and fit by chance.", "Without the coupling, the conduction edge isn't a threefold level that lies clear of the other bands, so it gets no split-off energy."]}, "run_times": {"this_property": ["r²SCAN single point, 2 runs (11 atoms): 15 s (30 k-points) and 29 s (100 k-points) on 4 vCPUs (Intel Xeon).", "r²SCAN single point with band energies, 2 runs (11 atoms, 80 k-points): 8 s (bands at 43 k-points) and 10 s (bands at 127 k-points) on 16 vCPUs (AMD EPYC).", "r²SCAN+SOC single point with band energies (11 atoms, 45 k-points, with a search for the band edges over many further k-points): 19 s on 16 vCPUs (AMD EPYC).", "Together these used 13 vCPU-minutes."]}}